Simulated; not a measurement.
{"formula": "PtInSb", "space_group": "F-43m", "property": "plasma frequency and Fermi velocity", "method": {"name": "r²SCAN", "program": "The DFT code and BoltzTraP2 26.3.1", "known_error": "In our tests on 28 metals, its plasma frequencies missed the measured ones by 13% in the median and were mostly too high, most of all in the magnets Fe and FeSn, at 1.7 and 2.6 times the measured."}, "notes": ["BoltzTraP2 interpolated the bands from 104 irreducible k-points. The sums over the Fermi surface are at 300 K, without spin–orbit coupling. The plasma frequency is Drude's, unscreened. All electrons are taken to have one mean free path λ, which isn't calculated. Correlations that make electrons heavier are left out."], "values": {"plasma_frequency_eV": 5.12, "rms_fermi_velocity_1e5_m_per_s": 8.72, "resistivity_times_mean_free_path_1e-16_ohm_m2": 16.8}, "structure": {"cell": {"a": 6.477}, "sites": [["Pt", "4a", 0, 0, 0], ["In", "4c", 0.25, 0.25, 0.25], ["Sb", "4d", 0.75, 0.75, 0.75]], "relaxed_in": "r²SCAN", "starting_structure": "a calculated one from the Open Quantum Materials Database"}, "ground_state": {"method": "r²SCAN", "program": "dft", "energy_above_hull_meV_per_atom": 110, "magnetic_order": "none"}, "notes_on_the_results": {"notes": ["On their own k-mesh, these sums have 0.30 states per eV and atom at the Fermi level."]}, "run_times": {"this_property": ["r²SCAN single point with band energies, 3 runs (3 atoms, 9×9×9 k-mesh): from 6 s (bands at 47 k-points) to 20 s (bands at 320 k-points) on 4 vCPUs (Intel Xeon), summing to 34 s.", "BoltzTraP2, band interpolation and Boltzmann transport, 2 runs (3 atoms, 3 bands): 7 s (47 irreducible k-points) and 7 s (104 irreducible k-points) on 4 vCPUs (AMD EPYC).", "Together these used 3.2 vCPU-minutes."]}}